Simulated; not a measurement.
{"material": "amorphous Ti₃₀Nb₂₇Zr₂₄Si₁₉ oxide", "family": "optical oxide films and glasses", "design": {"base": "Nb", "second": "Ti", "second_percent": 30, "third": "Zr", "third_percent": 24, "fourth": "Si", "fourth_percent": 19}, "nominal_atomic_percent": {"Nb": 8.61, "O": 68.1, "Si": 6.06, "Ti": 9.57, "Zr": 7.66}, "method": "One cell of this glass, which learned potentials quenched from the melt and DFT then relaxed. One cell's values scatter about the glass's. Springs kept the hot anions from pairing. So fast a quench leaves more disorder than a real glass has, and the composition may really crystallise or unmix. VASP then calculated the cells in r²SCAN+rVV10 at one k-point, without spin. A learned potential proposes how the ions follow a strain or a field, and directions in which it slides are pinned. That can leave one cell's modulus a fifth too high. The moduli are Voigt's averages, an upper bound. Neighbours are counted within 1.32 times the cation's usual distance to its three nearest anions, and their means are over the cations. The mean bond length averages each kind of bond's median. The formation energy is from the elements' crystals and molecules, with no correction. The electrons' responses are plain r²SCAN's. The spectrum is of independent electrons on a finer mesh, with the empty bands raised by HSE06's shift. Tauc's line is fitted where α is 30,000 to 200,000 per cm, and no gap is given where it ends well below the cells' lowest transitions. The index is at 633 nm, from ε∞ in a finite field, with that spectrum's dispersion.", "check_against_measurements": {"summary": "Against measurements on dense films and bulk glasses of oxides and oxynitrides, this method's mean error, and its root-mean-square error in a change, were: density 1% low and 5% (45 cases); Young's modulus 18% low and 21% (29 cases); index 1% high and 3% (34 cases); dielectric constant κ 3% low and 37% (76 cases); Tauc gap 13% low and 23% (31 cases, and 1 with no value). Over amorphous materials of all sorts, they were 1% high and 2% for 50 bond lengths, and 1% high and 13% for 53 coordination numbers. No formation energy or thermal conductivity was compared.", "properties": {"density": {"bar": "met", "least_change_taken_as_resolved": "12%"}, "Young's modulus": {"bar": "missed, with an error in a change of 21% (23% among films), against a bar of 11% and 64% for predicting no change", "least_change_taken_as_resolved": "26%"}, "refractive index": {"bar": "missed, with an error in a change of 4.1% among films, against a bar of 3.5% and 19% for predicting no change", "least_change_taken_as_resolved": "7%"}, "dielectric constant κ": {"bar": "missed, with an error in a change of 37% (45% among films), against a bar of 15% and 90% for predicting no change", "least_change_taken_as_resolved": "57%"}, "Tauc gap": {"bar": "missed, with an error in a change of 23%, against a bar of 9% and 39% for predicting no change", "least_change_taken_as_resolved": "26%"}, "mean bond length": {"bar": "missed, with an error in a change of 2.7% among films, against a bar of 2% and 22% for predicting no change", "least_change_taken_as_resolved": "4%"}, "mean coordination number": {"bar": "missed, with an error in a change of 13% (15% among films), against a bar of 10% and 69% for predicting no change", "least_change_taken_as_resolved": "17%"}}}, "atoms_in_the_cell": {"Nb": 10, "O": 69, "Si": 6, "Ti": 9, "Zr": 7}, "density_g_per_cm3": 4.148, "youngs_modulus_gpa": 95.322, "mean_coordination": 5.531, "mean_bond_length_angstrom": 1.947, "formation_energy_ev_per_atom": -3.153, "static_dielectric_constant": 20.044, "refractive_index": 2.111, "tauc_gap_ev": 4.326, "bulk_modulus_gpa": 81.723, "shear_modulus_gpa": 36.505, "electronic_dielectric_constant": 4.256, "hse06_gap_between_levels_at_gamma_ev": 4.371, "failures": [], "structure_from_the_learned_potential": {"cubic_cell_side_angstrom": 10.971, "positions_angstrom": {"Nb": [[1.393, 1.048, 8.16], [8.734, 8.691, 10.069], [2.631, 0.87, 4.776], [4.156, 5.661, 7.503], [5.436, 8.451, 8.42], [7.882, 10.861, 1.275], [0.582, 8.434, 8.228], [7.357, 2.333, 4.841], [3.323, 8.691, 5.522], [10.327, 5.689, 6.582]], "O": [[3.415, 2.198, 6.027], [3.923, 8.742, 7.388], [7.925, 0.229, 7.199], [9.901, 0.267, 0.725], [10.332, 1.108, 7.246], [5.721, 10.414, 8.427], [1.435, 8.585, 6.638], [8.081, 2.911, 6.474], [10.119, 7.171, 8.109], [5.986, 1.966, 9.625], [2.438, 9.977, 4.12], [8.162, 8.805, 0.82], [6.967, 5.703, 4.295], [8.427, 8.368, 4.42], [4.253, 10.557, 5.613], [5.111, 4.173, 6.97], [8.664, 4.046, 0.066], [5.213, 5.079, 2.574], [3.713, 8.719, 1.615], [4.982, 6.596, 0.726], [6.247, 7.629, 2.751], [6.13, 10.303, 1.512], [6.5, 9.067, 6.539], [7.389, 8.06, 8.796], [10.576, 8.869, 10.37], [5.87, 3.152, 4.221], [5.404, 3.932, 0.368], [8.454, 6.302, 6.397], [10.336, 5.783, 1.2], [3.208, 4.109, 1.924], [4.856, 7.974, 4.947], [6.845, 0.538, 4.777], [4.337, 6.743, 9.049], [6.773, 4.623, 9.171], [0.955, 5.436, 7.67], [8.604, 6.603, 10.351], [9.406, 4.596, 8.156], [7.877, 10.528, 10.062], [0.449, 1.377, 10.085], [1.747, 0.336, 6.508], [1.82, 7.654, 9.367], [3.076, 6.483, 6.236], [1.683, 7.107, 1.305], [3.616, 1.779, 3.47], [0.33, 6.551, 5.282], [9.808, 9.643, 8.054], [0.966, 4.875, 3.343], [3.054, 5.402, 0.011], [8.818, 2.624, 3.719], [1.578, 10.208, 1.065], [3.036, 4.236, 8.4], [2.48, 7.462, 3.951], [0.989, 1.678, 4.238], [10.768, 9.06, 3.252], [8.635, 10.579, 2.971], [10.402, 4.013, 5.655], [10.935, 3.102, 1.659], [7.703, 5.687, 1.732], [5.959, 6.67, 7.238], [3.188, 4.48, 4.662], [1.261, 10.266, 9.001], [5.792, 1.541, 7.089], [9.742, 10.369, 5.383], [8.663, 2.162, 9.176], [5.031, 8.728, 10.324], [3.086, 1.578, 8.623], [7.821, 1.737, 0.824], [0.683, 2.938, 8.005], [0.832, 4.276, 10.206]], "Si": [[8.877, 5.571, 0.637], [9.455, 10.735, 6.927], [4.383, 5.031, 1.032], [1.391, 4.258, 8.689], [6.546, 6.02, 2.788], [9.422, 9.552, 4.002]], "Ti": [[0.428, 10.575, 10.78], [6.993, 0.701, 8.817], [9.47, 2.818, 7.66], [5.981, 10.786, 6.265], [1.941, 5.898, 4.617], [4.311, 2.544, 7.489], [5.438, 8.54, 1.32], [6.833, 3.355, 10.452], [4.143, 3.583, 3.513]], "Zr": [[9.867, 2.279, 0.141], [3.223, 7.44, 10.8], [7.861, 6.029, 8.379], [1.23, 5.006, 1.145], [6.952, 7.423, 5.305], [10.792, 3.176, 3.741], [1.618, 8.782, 2.509]]}}, "structure_relaxed_by_dft": {"cubic_cell_side_angstrom": 10.94, "positions_angstrom": {"Nb": [[1.431, 1.073, 8.142], [8.731, 8.681, 10.034], [2.612, 0.866, 4.788], [4.144, 5.638, 7.513], [5.424, 8.472, 8.392], [7.853, 10.864, 1.257], [0.593, 8.413, 8.226], [7.231, 2.239, 4.959], [3.274, 8.649, 5.51], [10.285, 5.704, 6.597]], "O": [[3.433, 2.171, 6.034], [3.908, 8.734, 7.377], [7.936, 0.248, 7.101], [9.85, 0.283, 0.644], [10.349, 1.125, 7.197], [5.724, 10.456, 8.333], [1.419, 8.55, 6.613], [8.051, 2.964, 6.524], [10.052, 7.189, 8.1], [5.955, 2.068, 9.335], [2.403, 9.934, 4.111], [8.159, 8.822, 0.819], [6.98, 5.651, 4.265], [8.361, 8.373, 4.379], [4.22, 10.508, 5.583], [5.125, 4.143, 6.99], [8.639, 4.042, 0.018], [5.18, 5.035, 2.569], [3.719, 8.676, 1.637], [4.976, 6.546, 0.711], [6.215, 7.585, 2.756], [6.114, 10.291, 1.538], [6.51, 9.0, 6.548], [7.363, 8.052, 8.798], [10.578, 8.849, 10.336], [5.841, 3.12, 4.215], [5.333, 3.826, 0.383], [8.418, 6.3, 6.388], [10.284, 5.757, 1.255], [3.155, 4.099, 1.945], [4.819, 7.937, 4.944], [6.802, 0.427, 4.685], [4.346, 6.745, 9.033], [6.701, 4.685, 9.227], [0.932, 5.481, 7.71], [8.613, 6.609, 10.321], [9.376, 4.609, 8.178], [7.825, 10.515, 10.008], [0.518, 1.397, 10.062], [1.765, 0.301, 6.499], [1.838, 7.634, 9.343], [3.056, 6.464, 6.242], [1.681, 7.069, 1.309], [3.584, 1.755, 3.442], [0.3, 6.521, 5.268], [9.794, 9.646, 8.043], [0.939, 4.832, 3.371], [3.029, 5.365, 0.004], [8.733, 2.542, 3.877], [1.6, 10.175, 1.054], [3.024, 4.271, 8.426], [2.446, 7.413, 3.951], [0.972, 1.695, 4.272], [10.721, 8.993, 3.207], [8.653, 10.594, 2.934], [10.373, 3.978, 5.735], [10.842, 3.065, 1.697], [7.635, 5.653, 1.672], [5.938, 6.649, 7.225], [3.183, 4.438, 4.694], [1.274, 10.243, 8.967], [5.875, 1.582, 6.797], [9.773, 10.315, 5.347], [8.68, 2.116, 9.117], [5.029, 8.734, 10.311], [3.137, 1.567, 8.589], [7.75, 1.761, 0.75], [0.736, 2.958, 7.981], [0.779, 4.246, 10.214]], "Si": [[8.85, 5.553, 0.625], [9.48, 10.717, 6.878], [4.351, 4.983, 1.029], [1.384, 4.285, 8.706], [6.516, 5.971, 2.767], [9.392, 9.528, 3.963]], "Ti": [[0.455, 10.562, 10.738], [7.069, 0.738, 8.736], [9.487, 2.858, 7.581], [5.955, 10.697, 6.19], [1.926, 5.846, 4.631], [4.419, 2.495, 7.477], [5.44, 8.531, 1.323], [6.775, 3.336, 10.409], [4.116, 3.538, 3.519]], "Zr": [[9.863, 2.307, 0.097], [3.23, 7.403, 10.786], [7.821, 6.036, 8.368], [1.216, 4.987, 1.186], [6.912, 7.381, 5.263], [10.69, 3.144, 3.777], [1.614, 8.752, 2.505]]}}, "run_times": ["melt and quench on the learned potential PET-MAD-S 1.6 (with VASP's single points, to correct its pressure), 6 runs (97 to 104 atoms): 5,462 to 17,309 s each on 4 vCPUs (AMD EPYC).", "r²SCAN+rVV10 relaxation in VASP, 6 runs (97 to 104 atoms): 534 to 2,721 s each on 16 vCPUs (AMD EPYC).", "r²SCAN response to a field in VASP, 4 runs (97 to 101 atoms): 1,166 to 2,088 s each on 16 vCPUs (AMD EPYC, Intel Xeon).", "r²SCAN+rVV10 force constants in VASP, 4 runs (97 to 101 atoms): 811 to 1,430 s each on 16 vCPUs (AMD EPYC, Intel Xeon).", "r²SCAN+rVV10 elastic constants in VASP, 6 runs (97 to 104 atoms): 1,027 to 1,699 s each on 16 vCPUs (AMD EPYC, Intel Xeon).", "HSE06 levels in VASP, 4 runs (97 to 101 atoms): 154 to 301 s each on 16 vCPUs (AMD EPYC, Intel Xeon).", "r²SCAN optical spectrum in VASP, 4 runs (97 to 101 atoms): 582 to 1,191 s each on 16 vCPUs (AMD EPYC).", "r²SCAN response to a field in VASP (again, by damped steps, as the Born charges had missed their sum rule) (101 atoms): 4,948 s on 16 vCPUs (AMD EPYC)."]}